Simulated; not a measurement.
{"formula": "W3MoTe4Se4", "space_group": "P-6m2", "property": "orbital make-up of the electronic states", "method": {"name": "r²SCAN+rVV10, with Löwdin's projections of the states", "program": "our DFT code", "known_error": "In our tests on 61 crystals, our DFT code and VASP agreed within 0.05 eV on a centre and 1 point on a share nine times in ten, but another choice of orbitals often changes a share by 10 to 60% of itself, and typically moves a centre by 0.1 eV, or by 0.3 for an early metal's d and 0.7 for a metal's p."}, "notes": ["Our DFT code projects the states on free atoms' orbitals, made orthogonal by Löwdin's method, and our own script averages over energy, so counts and shares are approximate.", "A shell's centre is the mean energy of the middle 80% of its filled states, over all its element's atoms, and its marks are the means around their 10% and 90% points. Its count includes its share of the bonds, so a formally empty shell has one too.", "Energies are from the valence-band top, and states are counted down to −17 eV. A shell may have gaps between its marks, so its centre is a mean and needn't be a level. Weight in a distant band can pull a mark far out, and the centre too.", "The shares of the highest filled and the lowest empty state are means over any states that are degenerate with them. Those within 0.3 eV can differ, since a flatter band nearby can outweigh that state.", "The rest of the states lies in shells that aren't named, such as most elements' outer s, or in no orbital, as between the atoms. Most metals' empty p shells aren't projected on, so their neighbours' counts and shares take in part of that weight.", "These states are calculated without spin–orbit coupling, which would split Se 4p, Te 5p and W 5d, and could mix or swap the make-up of the band edges.", "The remaining notes are on the crystal's structure and ground state.", "The ground state's two gaps alone don't show whether spin–orbit coupling has inverted the bands.", "With spin–orbit coupling a gap in r²SCAN+rVV10 is usually too narrow, unless the bands are inverted, so it needn't be nearer the real one than the gap without."], "caution": "The crystal's structure or ground state is in some doubt; see the notes after the results.", "structure": {"cell": {"a": 3.416, "c": 27.348}, "sites": [["W", "1a", 0, 0, 0], ["W", "2h", "1/3", "2/3", 0.2505], ["Mo", "1b", 0, 0, 0.5], ["Te", "2g", 0, 0, 0.1829], ["Te", "2g", 0, 0, 0.3181], ["Se", "2h", "1/3", "2/3", 0.0595], ["Se", "2h", "1/3", "2/3", 0.4407]], "relaxed_in": "r²SCAN+rVV10", "starting_structure": "a calculated one from the Alexandria database"}, "values": {"filled_shells": {"W 5d": {"electrons_per_atom": 5.1, "centre_eV": -2.75, "lower_mark_eV": -7.1, "upper_mark_eV": -0.6}, "Mo 4d": {"electrons_per_atom": 5.2, "centre_eV": -3.27, "lower_mark_eV": null, "upper_mark_eV": -1.2}, "Te 5s": {"electrons_per_atom": 1.8, "centre_eV": -11.38, "lower_mark_eV": -12.9, "upper_mark_eV": -6.0}, "Te 5p": {"electrons_per_atom": 4.1, "centre_eV": -3.31, "lower_mark_eV": -6.0, "upper_mark_eV": -0.9}, "Se 4p": {"electrons_per_atom": 4.2, "centre_eV": -3.92, "lower_mark_eV": -6.1, "upper_mark_eV": -1.9}}, "shares_within_0.3_eV_of_the_valence_band_top_percent": {"W 5d": 62, "Te 5p": 27, "Se 4p": 2, "Mo 4d": 2, "the rest": 7}, "shares_within_0.3_eV_of_the_conduction_band_bottom_percent": {"Mo 4d": 75, "Se 4p": 11, "W 5d": 8, "the rest": 6}, "shares_of_the_highest_filled_state_percent": {"W 5d": 79, "Te 5p": 15, "Mo 4d": 1, "the rest": 5}, "shares_of_the_lowest_empty_state_percent": {"Mo 4d": 83, "Se 4p": 10, "the rest": 7}}, "ground_state": {"method": "r²SCAN+rVV10", "program": "our DFT code", "energy_above_hull_meV_per_atom": 60, "magnetic_order": "none"}, "notes_on_the_results": {"notes": ["Part of Mo 4d lies far down, among the s bands, which pull its lower mark down to −7.6 eV, so that isn't given as a value.", "The remaining notes are on the crystal's structure and ground state.", "The crystal's relaxation began in space group P3m1 with 12 atoms in the primitive cell, and ended within 0.03 Å of the higher symmetry of space group P-6m2.", "In r²SCAN+rVV10, a gap as narrow as this crystal's is often half the real one, or less."]}, "run_times": {"this_property": ["Our DFT code, r²SCAN+rVV10 single point with density of states (12 atoms, 300 k-points, 1,083-point k-mesh for the density of states): 37 s on 16 vCPUs (AMD EPYC)."]}}